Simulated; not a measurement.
{"formula": "MgZn2O3", "space_group": "Imm2", "property": "point defect", "of": {"defect": "interstitial H"}, "method": {"name": "r²SCAN supercell at one k-point, searched from several starting structures in PBEsol, relaxed in VASP, given its energies by single points in our DFT code, corrected for its size, and set against HSE06's band edges", "program": "VASP 6.6.1 for the supercells' structures, with our DFT code for their energies, our DFT code for the band edges and the permittivity, and pydefect 0.10.1 for the correction", "known_error": "Hydrogen's levels were 0.07 eV from measured ones on average in eight semiconductors, though in wide gaps it came out deep where a shallow state is also seen; formation energies were 0.5 eV off for Schottky and Frenkel pairs, nearly all in halides, and a like calculation of neutral oxygen vacancies was 0.8 eV off. All those tests but the oxygen vacancies' had VASP's energies for the supercells, and not our DFT code's. The cells weren't relaxed again in our DFT code, which would usually change the energies only slightly."}, "notes": ["Charges from +1 to −1 were calculated, in a supercell of 54 atoms whose images lie 9.6 Å apart. There, at one mean-value k-point, away from Γ, VASP relaxed 13 defect structures with PBEsol, and then, with r²SCAN, the best at each charge that the defect held. A relaxation stops, often at its first step in the second functional, once it is predicted to gain under 4 meV more in the first or 8 meV in the second, and that gain is counted. One that runs out of steps may have up to 50 meV left. The size correction (after Kumagai and Oba) uses a static permittivity of 7.5 to 7.8 by axis.", "Only its likeliest places were calculated, so a lower one may have been missed. Only the nearest neighbours are listed, so longer bonds may be left out. HSE06 often makes so wide a gap too narrow, by a few tenths of an eV or, in the widest, by over 2 eV, so levels may lie further from one edge or both than is given, and one just inside the true gap may be missed. The edges' error also passes into the formation energies of charged states, and of those with a shallow or localised carrier.", "The remaining notes are on the crystal's structure and ground state.", "The gap of an oxide of Zn, Cd, In or tetravalent Sn in r²SCAN is often half the real one."], "structure": {"cell": {"a": 3.231, "b": 9.662, "c": 4.536}, "sites": [["Mg", "2a", 0, 0, 0], ["Zn", "4d", 0, 0.3333, 0.9961], ["O", "2b", 0, 0.5, 0.7443], ["O", "4d", 0, 0.1656, 0.7481]], "relaxed_in": "r²SCAN", "starting_structure": "a calculated one from the Alexandria database"}, "values": {"host_band_gap_eV": 3.21, "stable_charges": [1, 0], "transition_levels": [{"charges": "+1/0", "above_valence_band_eV": 3.14, "below_conduction_band_eV": 0.06, "kind": "shallow donor"}], "formation_energy_with_fermi_level_at_valence_band_top_eV": {"+1": -0.97, "0": 2.17, "-1": 5.72}, "formation_energy_with_fermi_level_in_mid_gap_eV": 0.64, "growth_for_these_energies": {"favours_the_defect": "most", "chemical_potentials_from_elements_at_0_K_eV": {"H": -0.71}, "in_equilibrium_with": ["H₂ gas at 1000 K and 1 bar"]}}, "ground_state": {"method": "r²SCAN", "program": "our DFT code", "energy_above_hull_meV_per_atom": 47, "magnetic_order": "none"}, "notes_on_the_results": {"notes": ["Aligned by the mean electrostatic potential, HSE06's valence-band top lies 0.91 eV below r²SCAN's, and its conduction-band bottom 0.31 eV above r²SCAN's, whose gap is 1.98 eV with the supercell's settings. Unless it is said below, a deep level stays put while those edges move, so its depth changes by that edge's shift.", "The formation energies and levels are from single points in our DFT code with r²SCAN, at the same k-point, on the structures that VASP relaxed: the perfect cell's and the defect's at charges of +1, 0 and −1. The elements' energies are our DFT code's too, as the chemical potentials are. The structures, the spins, the orbitals that decide which states count and the band masses are VASP's. So are r²SCAN's own gap and band edges above.", "The level (+1/0) is shallow: no deeper state of its electron was found by a search that began in PBEsol, and a hydrogen-like model with a calculated band mass of 0.27 free-electron masses binds it by roughly 0.064 eV. No negative state was found to be stable in the gap (though the crossing (+1/−1) lies only 0.14 eV inside the conduction band).", "At a charge of +1, it has 1 O at 0.98 Å.", "At a charge of −1 it or the atoms near it can rearrange, but the best such structure that was found misses being stable by 0.34 eV where it comes nearest: it has 3 Zn at 1.82 to 1.85 Å and 1 Mg at 1.94 Å.", "H₂ is taken as no richer than at 1000 K and 1 bar, and all else is at 0 K. Steam and hydrogen's other gaseous compounds are counted only as solids at 0 K, so in a crystal that hydrogen reduces easily the true formation energy is higher. With the Fermi level less than 0.97 eV above the valence-band top its energy is below zero, so it would form until it had pushed the Fermi level back."]}, "run_times": {"this_property": ["Our DFT code, r²SCAN single point (6 atoms, 128 k-points): 6 s on 4 vCPUs (AMD EPYC).", "Our DFT code, HSE06 single point with band energies (6 atoms, 135 k-points, bands at 1 k-point): 20 s on 16 vCPUs (AMD EPYC).", "Our DFT code, r²SCAN single point with band energies (6 atoms, 243 k-points, bands at 4 k-points): 9 s on 4 vCPUs (AMD EPYC).", "Our DFT code, r²SCAN DFPT Γ-point phonons, permittivity and Born charges with their ground state (6 atoms, 192 k-points, further k-points of its own for the field's response): 48 s on 4 vCPUs (Intel Xeon 6975P-C).", "pydefect, finite-size charge corrections, 13 runs: 2 to 3 s each on 4 vCPUs (AMD EPYC), summing to 34 s.", "Our DFT code, r²SCAN single point, 4 runs (1 k-point): from 15 s (55 atoms, charged cell) to 34 s (55 atoms, spin-polarised) on 4 vCPUs (Intel Xeon), summing to 86 s.", "Its runs, timed or not, include those on the perfect crystal, and any on an element, but not those behind its hull of competing phases."]}}